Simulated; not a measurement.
{"series": "The Σ61 (954)[-111] symmetric tilt boundary in fcc crystals", "what_changes": "the crystal", "about": "These values are gathered from the members' own records, and the series may have further members that aren't given here. A pair of members is compared in the methods that have both. The methods disagree on it if two put it in opposite orders, each by more than any stated margin, and it's otherwise too close to tell if one is within that margin. Signs are counted likewise. A percentage is null where the mean size is within the margin. Agreement between methods doesn't show that they're right.", "quantities": [{"quantity": "the boundary's energy, in J/m²", "methods_and_checks": ["DFT at 0 K in the DFT code, on the lowest form that a search with potentials found, but for any that was set aside. r²SCAN relaxed it, and PBEsol and RPBE are single points, scaled to their own bulk volumes. The parted faces keep the boundary's repeat, with no larger reconstruction, and may keep part of the boundary. This sort missed its lab check, of clean boundaries in metals. The median of three of our higher-energy boundaries stood for a polycrystal. The energies were measured hot, and ours are at 0 K. Works of separation are unchecked."], "members": [{"member": "Al", "r²SCAN": 0.625, "PBEsol": 0.53, "RPBE": 0.466}, {"member": "Cu", "note": "Few or none of the search's random starts led straight to this form, so a lower one may well exist.", "r²SCAN": 0.884, "PBEsol": 0.919, "RPBE": 0.716}, {"member": "Ir", "r²SCAN": 1.529, "PBEsol": 1.671, "RPBE": 1.405}, {"member": "Rh", "r²SCAN": 1.348, "PBEsol": 1.508, "RPBE": 1.224}], "agreement": {"margin": 0.02, "all methods": {"on_each_member's_sign": {"agree": 4, "disagree": 0}, "on_each_pair's_order": {"agree": 6, "disagree": 0}}, "PBEsol against r²SCAN": {"on_each_member's_sign": {"agree": 4, "disagree": 0}, "on_each_pair's_order": {"agree": 6, "disagree": 0}, "mean_difference": 0.0605, "mean_absolute_difference_as_percent_of_the_mean_size": 9.8, "mean_absolute_difference_in_changes_between_members_as_percent_of_their_mean_size": 27.5}, "RPBE against r²SCAN": {"on_each_member's_sign": {"agree": 4, "disagree": 0}, "on_each_pair's_order": {"agree": 6, "disagree": 0}, "mean_difference": -0.144, "mean_absolute_difference_as_percent_of_the_mean_size": 13.1, "mean_absolute_difference_in_changes_between_members_as_percent_of_their_mean_size": 5.3}}}, {"quantity": "the work of separation, in J/m²", "methods_and_checks": ["DFT at 0 K in the DFT code, on the lowest form that a search with potentials found, but for any that was set aside. r²SCAN relaxed it, and PBEsol and RPBE are single points, scaled to their own bulk volumes. The parted faces keep the boundary's repeat, with no larger reconstruction, and may keep part of the boundary. This sort missed its lab check, of clean boundaries in metals. The median of three of our higher-energy boundaries stood for a polycrystal. The energies were measured hot, and ours are at 0 K. Works of separation are unchecked."], "members": [{"member": "Al", "r²SCAN": 1.54, "PBEsol": 1.71, "RPBE": 1.27}, {"member": "Cu", "note": "Few or none of the search's random starts led straight to this form, so a lower one may well exist.", "r²SCAN": 2.77, "PBEsol": 2.92, "RPBE": 1.92}, {"member": "Ir", "r²SCAN": 4.55, "PBEsol": 4.81, "RPBE": 3.67}, {"member": "Rh", "r²SCAN": 3.94, "PBEsol": 4.24, "RPBE": 3.07}], "agreement": {"margin": 0.04, "all methods": {"on_each_member's_sign": {"agree": 4, "disagree": 0}, "on_each_pair's_order": {"agree": 6, "disagree": 0}}, "PBEsol against r²SCAN": {"on_each_member's_sign": {"agree": 4, "disagree": 0}, "on_each_pair's_order": {"agree": 6, "disagree": 0}, "mean_difference": 0.22, "mean_absolute_difference_as_percent_of_the_mean_size": 6.9, "mean_absolute_difference_in_changes_between_members_as_percent_of_their_mean_size": 5.3}, "RPBE against r²SCAN": {"on_each_member's_sign": {"agree": 4, "disagree": 0}, "on_each_pair's_order": {"agree": 6, "disagree": 0}, "mean_difference": -0.718, "mean_absolute_difference_as_percent_of_the_mean_size": 22.4, "mean_absolute_difference_in_changes_between_members_as_percent_of_their_mean_size": 18.1}}}, {"quantity": "the excess volume, in Å³/Å²", "methods_and_checks": ["DFT at 0 K in the DFT code, on the lowest form that a search with potentials found, but for any that was set aside. r²SCAN relaxed it, and PBEsol and RPBE are single points, scaled to their own bulk volumes. The parted faces keep the boundary's repeat, with no larger reconstruction, and may keep part of the boundary. This sort missed its lab check, of clean boundaries in metals. The median of three of our higher-energy boundaries stood for a polycrystal. The energies were measured hot, and ours are at 0 K. Works of separation are unchecked."], "members": [{"member": "Al", "r²SCAN": 0.41}, {"member": "Cu", "note": "Few or none of the search's random starts led straight to this form, so a lower one may well exist.", "r²SCAN": 0.22}, {"member": "Ir", "r²SCAN": 0.29}, {"member": "Rh", "r²SCAN": 0.26}]}]}